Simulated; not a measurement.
{"formula": "BaO", "space_group": "P6_3/mmc", "property": "spin–orbit splittings at the band edges", "method": {"name": "r²SCAN with spin–orbit coupling", "program": "dft", "known_error": "In our tests on 11 semiconductors with no atom heavier than tellurium, r²SCAN's split-off energies were typically 5% under the measured ones (in Carrier and Wei, arXiv:cond-mat/0403409), while its gaps are usually too narrow, and its spin splittings have had only one test against measurement (Sakano et al., arXiv:1205.3005)."}, "notes": ["The bands, and so the gap, were made self-consistent with spin–orbit coupling, with no atom moved.", "The crystal has an inversion, which with time reversal keeps every level twofold, so no band's spins are split.", "The remaining notes are on the crystal's structure and ground state.", "The gap in r²SCAN+rVV10 is typically 20 to 30% too narrow, by our tests."], "values": {"r²SCAN_gap_without_the_coupling_eV": 2.53, "r²SCAN_gap_with_the_coupling_eV": 2.51, "valence_top_at": "K", "conduction_bottom_at": "Γ", "valence_spin_splitting_meV": 0, "valence_spin_splitting_coefficient_α_eV_Å": 0, "conduction_spin_splitting_meV": 0, "conduction_spin_splitting_coefficient_α_eV_Å": 0}, "measured": ["Measured on BaO (rocksalt, Fm-3m): band gap 4.0 eV.", "Measured on BaO (NaCl structure, Fm-3m): band gap 3.98 eV (2 K, direct, at X).", "Measured on BaO (Fm-3m): band gap 4.2 eV (single crystal)."], "structure": {"cell": {"a": 4.519, "c": 5.552}, "sites": [["Ba", "2c", "1/3", "2/3", 0.25], ["O", "2d", "1/3", "2/3", 0.75]], "relaxed_in": "r²SCAN+rVV10", "starting_structure": "a calculated one from the Materials Project"}, "ground_state": {"method": "r²SCAN+rVV10", "program": "dft", "energy_above_hull_meV_per_atom": 69, "magnetic_order": "none"}, "notes_on_the_results": {"notes": ["Without the coupling, neither edge is a threefold level that lies clear of the other bands, so no split-off energy is given.", "The remaining notes are on the crystal's structure and ground state.", "The crystal's relaxation began in space group P6_3mc with 4 atoms in the primitive cell, and ended within 0.03 Å of the higher symmetry of space group P6_3/mmc.", "The crystal lies 69 meV per atom above another structure of this formula, a measured one (COD 9008599) in space group Fm-3m."]}, "run_times": {"this_property": ["r²SCAN single point, 2 runs (4 atoms): 5 s (100 k-points) and 5 s (448 k-points) on 4 vCPUs (AMD EPYC).", "r²SCAN single point with band energies, 2 runs (4 atoms, 100 k-points): 6 s (bands at 6 k-points) and 7 s (bands at 72 k-points) on 4 vCPUs (AMD EPYC).", "r²SCAN+SOC single point with band energies (4 atoms, 100 k-points, with a search for the band edges over many further k-points): 5 s on 16 vCPUs (AMD EPYC).", "Together these used 2.9 vCPU-minutes."]}}